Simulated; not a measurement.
{"formula": "Sc2InAlC", "space_group": "P4/mmm", "property": "orbital make-up of the electronic states", "method": {"name": "r²SCAN, with Löwdin's projections of the states", "program": "our DFT code", "known_error": "In our tests on 61 crystals, our DFT code and VASP agreed within 0.05 eV on a centre and 1 point on a share nine times in ten, but another choice of orbitals often changes a share by 10 to 60% of itself, and typically moves a centre by 0.1 eV, or by 0.3 for an early metal's d and 0.7 for a metal's p."}, "notes": ["Our DFT code projects the states on free atoms' orbitals, made orthogonal by Löwdin's method, and our own script averages over energy, so counts and shares are approximate.", "A shell's centre is the mean energy of the middle 80% of its filled states, over all its element's atoms, and its marks are the means around their 10% and 90% points. Its count includes its share of the bonds, so a formally empty shell has one too.", "Energies are from the Fermi level, and states are counted down to −17 eV. A shell may have gaps between its marks, so its centre is a mean and needn't be a level. Weight in a distant band can pull a mark far out, and the centre too.", "Densities of states are of both spins, and are converged to about 5%, except beside narrow peaks and in dips. Those at the Fermi level are averaged over about 0.1 eV, so beside a steep edge they take in its tail.", "The rest of the states lies in shells that aren't named, such as most elements' outer s, or in no orbital, as between the atoms. Most metals' empty p shells aren't projected on, so their neighbours' counts and shares take in part of that weight.", "The d shell of Sc is wide enough to take in part of the neighbours' states, so its weight in the filled states and at the Fermi level can be too high.", "These states are calculated without spin–orbit coupling, which would split In 5p."], "values": {"filled_shells": {"Sc 3d": {"electrons_per_atom": 1.8, "centre_eV": -2.32, "lower_mark_eV": -6.9, "upper_mark_eV": -0.5}, "In 5s": {"electrons_per_atom": 1.2, "centre_eV": -5.98, "lower_mark_eV": -7.4, "upper_mark_eV": -3.0}, "In 5p": {"electrons_per_atom": 2.6, "centre_eV": -2.11, "lower_mark_eV": -5.3, "upper_mark_eV": -0.6}, "Al 3p": {"electrons_per_atom": 1.9, "centre_eV": null, "lower_mark_eV": null, "upper_mark_eV": -1.6}, "C 2p": {"electrons_per_atom": 3.6, "centre_eV": -3.51, "lower_mark_eV": -6.3, "upper_mark_eV": -1.5}}, "states_at_the_fermi_level_per_eV_per_atom": 0.13, "mean_states_per_eV_per_atom_in_ranges_from_the_fermi_level": {"−1.5 to 0 eV": 0.41, "−0.3 to 0 eV": 0.2, "0 to 0.3 eV": 0.12, "0 to 1.5 eV": 0.53}, "shares_at_the_fermi_level_percent": {"Sc 3d": 59, "In 5p": 17, "Al 3p": 6, "C 2p": 6, "the rest": 12}, "states_at_the_fermi_level_per_eV_per_atom_of_its_element": {"Sc 3d": 0.19, "In 5s": 0.001, "In 5p": 0.11, "Al 3p": 0.041, "C 2p": 0.039}}, "structure": {"cell": {"a": 4.606, "c": 4.008}, "sites": [["Sc", "2e", 0, 0.5, 0.5], ["In", "1a", 0, 0, 0], ["Al", "1c", 0.5, 0.5, 0], ["C", "1d", 0.5, 0.5, 0.5]], "relaxed_in": "r²SCAN", "starting_structure": "a calculated one from the Alexandria database"}, "ground_state": {"method": "r²SCAN", "program": "our DFT code", "energy_above_hull_meV_per_atom": 55, "magnetic_order": "none"}, "notes_on_the_results": {"notes": ["Part of Al 3p lies far down, among the s bands, which pull its lower mark down to −11.2 eV, and can pull its centre too, which comes out at −4.86 eV, so neither is given as a value.", "Within 1.5 eV of the Fermi level the density of states, per eV and atom and averaged over about 0.1 eV, is highest (0.92) at +1.30 eV. Within 1.5 eV of the Fermi level it is lowest (0.092) at +0.10 eV."]}, "run_times": {"this_property": ["Our DFT code, r²SCAN single point with density of states (5 atoms, 576 k-points, 3,136-point k-mesh for the density of states): 25 s on 4 vCPUs (AMD EPYC)."]}}